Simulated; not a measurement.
{"formula": "Mg4Ni5Sb4", "space_group": "R3m", "property": "plasma frequency and Fermi velocity", "method": {"name": "r²SCAN", "program": "The DFT code and BoltzTraP2 26.3.1", "known_error": "In our tests on 28 metals, its plasma frequencies missed the measured ones by 13% in the median and were mostly too high, most of all in the magnets Fe and FeSn, at 1.7 and 2.6 times the measured."}, "notes": ["BoltzTraP2 interpolated the bands from 765 irreducible k-points. The sums over the Fermi surface are at 300 K, without spin–orbit coupling. The plasma frequency is Drude's, unscreened. All electrons are taken to have one mean free path λ, which isn't calculated. Correlations that make electrons heavier are left out."], "values": {"plasma_frequency_eV": 4.36, "rms_fermi_velocity_1e5_m_per_s": 5.25, "resistivity_times_mean_free_path_1e-16_ohm_m2": 14.3, "lowest_plasma_frequency_eV": 3.29, "highest_plasma_frequency_eV": 4.81, "resistivity_times_mean_free_path_along_best_axis_1e-16_ohm_m2": 11.9, "resistivity_times_mean_free_path_along_worst_axis_1e-16_ohm_m2": 24.4}, "structure": {"cell": {"a": 4.289, "c": 41.778}, "sites": [["Mg", "3a", 0, 0, 0], ["Mg", "3a", 0, 0, 0.2446], ["Mg", "3a", 0, 0, 0.497], ["Mg", "3a", 0, 0, 0.7477], ["Ni", "3a", 0, 0, 0.0605], ["Ni", "3a", 0, 0, 0.3087], ["Ni", "3a", 0, 0, 0.5614], ["Ni", "3a", 0, 0, 0.8101], ["Ni", "3a", 0, 0, 0.935], ["Sb", "3a", 0, 0, 0.1227], ["Sb", "3a", 0, 0, 0.373], ["Sb", "3a", 0, 0, 0.6233], ["Sb", "3a", 0, 0, 0.8714]], "relaxed_in": "r²SCAN", "starting_structure": "a calculated one from the Open Quantum Materials Database"}, "ground_state": {"method": "r²SCAN", "program": "dft", "energy_above_hull_meV_per_atom": 30, "magnetic_order": "none"}, "notes_on_the_results": {"notes": ["The plasma frequency is 4.81 eV in the ab plane and 3.29 along c, with a root mean square of 4.36. On their own k-mesh, these sums have 0.45 states per eV and atom at the Fermi level.", "The resistivity times λ is 11.9 × 10⁻¹⁶ Ω m² in the ab plane and 24.4 along c, with a harmonic mean of 14.3."]}, "run_times": {"this_property": ["r²SCAN single point with band energies, 7 runs (13 atoms, 256 k-points): from 13 s (bands at 49 k-points) to 70 s (bands at 765 k-points) on 16 vCPUs (AMD EPYC), summing to 4.6 min.", "BoltzTraP2, band interpolation and Boltzmann transport, 4 runs (13 atoms, 10 bands): from 6 s (49 irreducible k-points) to 10 s (765 irreducible k-points) on 4 vCPUs (AMD EPYC), summing to 30 s.", "Together these used 75 vCPU-minutes."]}}